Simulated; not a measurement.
{"formula": "CaAg2SiSe4", "space_group": "I222", "property": "infrared spectrum", "method": {"name": "r²SCAN+rVV10, from the harmonic vibrations at Γ and the Born charges, with the response to a field in r²SCAN", "program": "dft", "known_error": "In our tests of r²SCAN on 200 measured infrared and Raman lines of 41 crystals, half of the frequencies were within 1.6% and nine in ten within 7%, soft ones worst, but no intensity was compared with a measurement."}, "notes": ["By symmetry, the optical modes are 4A, seen in Raman spectra alone; and 6B1 + 5B2 + 6B3, seen in both Raman and infrared spectra.", "Only a few kinds of bond are examined in naming a mode's motion, so it may also stretch others.", "The lines are at their harmonic, transverse frequencies. Stability away from Γ wasn't calculated. Intensities are areas, averaged over directions and for a mole of the formula as it's written. A relative one has the largest as 100, and is null where symmetry forbids the line. Brackets give the direction of the field that is absorbed. Only the main shares of the kinetic energy are given.", "The remaining notes are on the crystal's structure and ground state.", "r²SCAN+rVV10 puts Cu's and Ag's filled d levels too high, so such a compound's gap is typically 0.6 to 1.1 eV too narrow, and can close."], "caution": "Some of these results are doubtful; see the notes after them.", "values": {"infrared_active_lines": 17, "strongest_line_cm-1": 404, "its_intensity_km_per_mol": 395, "total_intensity_km_per_mol": 1935, "highest_polar_longitudinal_frequency_cm-1": 425, "lines": [{"frequency_cm-1": 37, "symmetry": "B1 (∥ c)", "relative_intensity": 0, "raman_active": true, "kinetic_energy": "Se 45%, Ag 30%, Ca 24%"}, {"frequency_cm-1": 37, "symmetry": "B2 (∥ b)", "relative_intensity": 2, "raman_active": true, "kinetic_energy": "Ag 63%, Se 30%"}, {"frequency_cm-1": 45, "symmetry": "B3 (∥ a)", "relative_intensity": 0, "raman_active": true, "kinetic_energy": "Ag 38%, Se 35%, Ca 26%"}, {"frequency_cm-1": 60, "symmetry": "B3 (∥ a)", "relative_intensity": 13, "raman_active": true, "kinetic_energy": "Ag 53%, Ca 24%, Se 20%"}, {"frequency_cm-1": 68, "symmetry": "A", "relative_intensity": null, "raman_active": true, "kinetic_energy": "Ag 100%"}, {"frequency_cm-1": 78, "symmetry": "B1 (∥ c)", "relative_intensity": 57, "raman_active": true, "kinetic_energy": "Ca 40%, Se 33%, Ag 21%", "motion": "stretches Ag–Se"}, {"frequency_cm-1": 91, "symmetry": "B1 (∥ c)", "relative_intensity": 0, "raman_active": true, "kinetic_energy": "Ag 76%, Se 18%"}, {"frequency_cm-1": 107, "symmetry": "B3 (∥ a)", "relative_intensity": 35, "raman_active": true, "kinetic_energy": "Se 47%, Ca 40%"}, {"frequency_cm-1": 116, "symmetry": "A", "relative_intensity": null, "raman_active": true, "kinetic_energy": "Se 100%", "motion": "bends SiSe₄ groups"}, {"frequency_cm-1": 128, "symmetry": "B1 (∥ c)", "relative_intensity": 9, "raman_active": true, "kinetic_energy": "Se 67%, Ca 24%"}, {"frequency_cm-1": 143, "symmetry": "B3 (∥ a)", "relative_intensity": 0, "raman_active": true, "kinetic_energy": "Se 55%, Ag 34%"}, {"frequency_cm-1": 145, "symmetry": "B2 (∥ b)", "relative_intensity": 2, "raman_active": true, "kinetic_energy": "Se 90%", "motion": "turns SiSe₄ groups"}, {"frequency_cm-1": 145, "symmetry": "A", "relative_intensity": null, "raman_active": true, "kinetic_energy": "Se 100%", "motion": "bends SiSe₄ groups"}, {"frequency_cm-1": 155, "symmetry": "B2 (∥ b)", "relative_intensity": 3, "raman_active": true, "kinetic_energy": "Se 81%"}, {"frequency_cm-1": 183, "symmetry": "B2 (∥ b)", "relative_intensity": 84, "raman_active": true, "kinetic_energy": "Ca 68%, Se 31%"}, {"frequency_cm-1": 190, "symmetry": "B3 (∥ a)", "relative_intensity": 21, "raman_active": true, "kinetic_energy": "Se 71%, Ag 27%", "motion": "stretches Ag–Se"}, {"frequency_cm-1": 198, "symmetry": "B1 (∥ c)", "relative_intensity": 10, "raman_active": true, "kinetic_energy": "Se 67%, Ag 31%", "motion": "stretches Ag–Se"}, {"frequency_cm-1": 222, "symmetry": "A", "relative_intensity": null, "raman_active": true, "kinetic_energy": "Se 100%", "motion": "stretches Si–Se symmetrically"}, {"frequency_cm-1": 404, "symmetry": "B3 (∥ a)", "relative_intensity": 100, "raman_active": true, "kinetic_energy": "Si 81%, Se 19%", "motion": "stretches Si–Se antisymmetrically"}, {"frequency_cm-1": 407, "symmetry": "B2 (∥ b)", "relative_intensity": 80, "raman_active": true, "kinetic_energy": "Si 83%, Se 16%", "motion": "stretches Si–Se antisymmetrically"}, {"frequency_cm-1": 412, "symmetry": "B1 (∥ c)", "relative_intensity": 74, "raman_active": true, "kinetic_energy": "Si 82%, Se 18%", "motion": "stretches Si–Se antisymmetrically"}]}, "structure": {"cell": {"a": 7.099, "b": 7.331, "c": 7.322}, "sites": [["Ag", "4g", 0, 0.2983, 0], ["Ca", "2b", 0.5, 0, 0], ["Si", "2c", 0, 0, 0.5], ["Se", "8k", 0.1851, 0.1773, 0.318]], "relaxed_in": "r²SCAN+rVV10", "starting_structure": "a calculated one, made by putting other elements into a structure from the Materials Project or the Crystallography Open Database and relaxing it with the learned potential PET-OMat"}, "ground_state": {"method": "r²SCAN+rVV10", "program": "dft", "energy_above_hull_meV_per_atom": 42, "magnetic_order": "none"}, "notes_on_the_results": {"notes": ["The second strongest line, at 183 cm⁻¹, is 84% as strong as the strongest, so a small error could make them change places.", "The Born charges, as means over directions and each element's atoms, are 1.18 for Ag, 2.71 for Ca, 2.62 for Si and −1.92 for Se. A line's dipole needn't follow from the mean Born charges, since their principal values run from 0.56 to 1.62 for Ag and from −2.56 to −1.45 for Se."]}, "run_times": {"this_property": ["r²SCAN+rVV10 finite-difference Γ-point phonons with their ground state (8 atoms, 108 k-points): 7 s on one H100 GPU.", "r²SCAN DFPT permittivity and Born charges with their ground state (8 atoms, 108 k-points, 500-point k-mesh for the density and further k-points of its own for the field's response): 6.2 min on 4 vCPUs (Intel Xeon Platinum 8259CL).", "Together these used 25 vCPU-minutes and 7 s of an H100."]}}